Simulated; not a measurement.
{"formula": "PtSe2", "space_group": "P-3m1", "property": "relaxed structure and ground state", "method": {"name": "PBE0", "program": "dft", "in_general": "The crystal is relaxed with density functional theory in a plane-wave PAW code, using PBE0, a hybrid functional with a quarter of exact exchange, with spin. DFT starts from a learned potential's guess (PET-MAD or PET-OMat) where that lies near the starting structure, and from the starting structure too where the guess goes far. A few collinear magnetic orders are tried wherever a moment survives, and the relaxation keeps the starting symmetry unless such an order lowers it. All this is at 0 K, for perfectly ordered crystals, without zero-point energy, spin–orbit coupling, a Hubbard U or long-range dispersion forces. Here r²SCAN relaxes each crystal first and searches its magnetic orders. PBE0 then relaxes it again on a coarser k-mesh, and its energy is corrected to the usual mesh by the change that r²SCAN shows between the two. In HSE06, where we tested it, that leaves an error of about 2 meV per atom in an insulator, and up to 20 in a metal. Where both functionals give a crystal no moments and a gap of over 0.15 eV, and r²SCAN shows that the coarser mesh displaces its structure, that is corrected in the same way."}, "caution": "Some of these results are doubtful; see the notes after them.", "structure": {"cell": {"a": 3.694, "c": 6.632}, "sites": [["Pt", "1a", 0, 0, 0], ["Se", "2d", "1/3", "2/3", 0.1964]], "relaxed_in": "PBE0", "starting_structure": "a measured one from the Crystallography Open Database", "before_relaxation": {"space_group": "P-3m1", "cell": {"a": 3.731, "c": 5.072}, "sites": [["Pt", "1a", 0, 0, 0], ["Se", "2d", "1/3", "2/3", 0.25]]}}, "values": {"volume_Å3_per_atom": 26.12, "density_g_per_cm3": 7.48, "formation_energy_eV_per_atom": -0.5, "band_gap_eV": 2.17, "least_direct_gap_eV": 2.43, "magnetic_order": "none"}, "measured": ["Measured at an unlisted temperature: a = 3.731 Å and c = 5.072 Å (Zeitschrift für Physikalische Chemie, Abteilung B: Chemie der Elementarprozesse, Aufbau der Materie 2, 349, 1929; COD 1539198). Cells that old were often given in kX units, and so may be 0.2% too short. The relaxed volume is 28.2% larger. In the measured cell, the relaxed fractional coordinates put every atom within 0.28 Å of its measured place."], "notes_on_the_results": {"notes": ["Relaxed PtSe₂: space group P-3m1, 3 atoms in the primitive cell, 26.12 Å³ per atom, 7.48 g/cm³", "Neighbours: Pt has 6 Se at 2.50 Å [PtSe₆ octahedron, angles 85 to 95°]. Se has 3 Pt at 2.50 Å. The shortest Pt–Pt distance is 3.69 Å.", "The strongest bonds, judged by their lengths, form layers, and the shortest contact between those is Se–Se at 4.56 Å.", "Formation energy: −0.500 eV per atom, from fcc Pt (space group Fm-3m, ferromagnetic in the lowest state that our search found in PBE0, unlike the real metal) and trigonal Se (space group P3_121).", "Magnetism: no moments. No lower state with moments came from a search in r²SCAN, or from a start with high spins in PBE0.", "r²SCAN had relaxed the crystal to 23.26 Å³ per atom.", "Band gap (PBE0): 2.17 eV, indirect, from a point near k = (0.11, 0.11, 0) to a point near k = (0, 0.25, 0.3). The least direct gap is 2.43 eV, at a point near k = (0, 0.24, 0.25). On this structure r²SCAN's gap is 1.17 eV, and its least direct gap is 1.37 eV. Here k is in the reciprocal axes of the conventional cell."], "on_the_method": {"caveats": ["Its layers, chains or molecules are all but unbound in this functional, so its volume probably depends on where the relaxation stopped."]}}, "run_times": {"this_calculation": ["r²SCAN single point, 4 runs (3 atoms): from 2 s (144 k-points) to 4 s (800 k-points) on 4 vCPUs (AMD EPYC), summing to 13 s.", "r²SCAN relaxation, 3 runs (3 atoms): from 5 s (288 k-points, 2 steps) to 23 s (288 k-points, 10 steps) on 4 vCPUs (AMD EPYC), summing to 43 s.", "PBE0 single point, 4 runs (3 atoms, 144 k-points): from 9 s to 23 s (spin-polarised) on 16 vCPUs, summing to 65 s.", "PBEsol+U single point (3 atoms, 36 k-points, spin-polarised): 2 s on 4 vCPUs (AMD EPYC).", "PBE0 relaxation, 2 runs (3 atoms, 144 k-points): 22 s (2 steps) and 2.7 min (11 steps) on 16 vCPUs (Intel Xeon).", "r²SCAN single point with band energies, 4 runs (3 atoms, 144 k-points): from 2 s (bands at 41 k-points) to 3 s (bands at 127 k-points) on 4 vCPUs (AMD EPYC), summing to 9 s.", "PBE0 single point with band energies (3 atoms, 243 k-points, bands at 4 k-points): 23 s on 16 vCPUs (AMD EPYC).", "Together these used 77 vCPU-minutes."]}}